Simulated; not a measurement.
{"formula": "Li4Ca(BO3)2", "space_group": "Pnnm", "property": "orbital make-up of the electronic states", "method": {"name": "r²SCAN, with Löwdin's projections of the states", "program": "our DFT code", "known_error": "In our tests on 61 crystals, our DFT code and VASP agreed within 0.05 eV on a centre and 1 point on a share nine times in ten, but another choice of orbitals often changes a share by 10 to 60% of itself, and typically moves a centre by 0.1 eV, or by 0.3 for an early metal's d and 0.7 for a metal's p."}, "notes": ["Our DFT code projects the states on free atoms' orbitals, made orthogonal by Löwdin's method, and our own script averages over energy, so counts and shares are approximate.", "A shell's centre is the mean energy of the middle 80% of its filled states, over all its element's atoms, and its marks are the means around their 10% and 90% points. Its count includes its share of the bonds, so a formally empty shell has one too.", "What a shell has below the lowest energy that is counted, as in the 2s bands of N, O and F, is left out, so its count can be short.", "Energies are from the valence-band top, and states are counted down to −12 eV. A shell may have gaps between its marks, so its centre is a mean and needn't be a level. Weight in a distant band can pull a mark far out, and the centre too.", "The shares of the highest filled and the lowest empty state are means over any states that are degenerate with them. Those within 0.3 eV can differ, since a flatter band nearby can outweigh that state.", "The empty d shell of Ca is projected on for the shares, and not for the counts.", "The d shell of Ca is wide enough to take in part of the neighbours' states, so its weight in the filled states can be too high.", "The remaining notes are on the crystal's structure and ground state.", "The gap in r²SCAN is typically 20 to 30% too narrow, by our tests."], "caution": "Some of these results are doubtful; see the notes after them.", "structure": {"cell": {"a": 8.055, "b": 9.211, "c": 3.464}, "sites": [["Li", "4g", 0.169, 0.4523, 0], ["Li", "4g", 0.4854, 0.8019, 0], ["Ca", "2a", 0, 0, 0], ["B", "4g", 0.2274, 0.7098, 0], ["O", "4g", 0.0711, 0.6499, 0], ["O", "4g", 0.2526, 0.8584, 0], ["O", "4g", 0.3647, 0.6188, 0]], "relaxed_in": "r²SCAN", "starting_structure": "a calculated one from the Materials Project"}, "values": {"filled_shells": {"B 2p": {"electrons_per_atom": 1.1, "centre_eV": -3.92, "lower_mark_eV": -4.5, "upper_mark_eV": -3.1}, "O 2p": {"electrons_per_atom": 5.2, "centre_eV": -2.21, "lower_mark_eV": -4.8, "upper_mark_eV": -0.4}}, "shares_within_0.3_eV_of_the_valence_band_top_percent": {"O 2p": 97, "Ca 3d": 1, "the rest": 2}, "shares_within_0.3_eV_of_the_conduction_band_bottom_percent": {"Ca 3d": 3, "O 2p": 3, "the rest": 94}, "shares_of_the_highest_filled_state_percent": {"O 2p": 98, "Ca 3d": 1, "the rest": 1}, "shares_of_the_lowest_empty_state_percent": {"Ca 3d": 3, "the rest": 97}}, "ground_state": {"method": "r²SCAN", "program": "our DFT code", "energy_above_hull_meV_per_atom": 0, "magnetic_order": "none"}, "notes_on_the_results": {"notes": ["The rest of the states lies in shells that aren't named, such as most elements' outer s, or in no orbital, as between the atoms. At the conduction-band bottom it is so large that the named shells are a poor description. Most metals' empty p shells aren't projected on, so their neighbours' counts and shares take in part of that weight."]}, "run_times": {"this_property": ["Our DFT code, r²SCAN single point with density of states, 2 runs (26 atoms, 63 k-points, 672-point k-mesh for the density of states): 14 to 22 s each on 16 vCPUs (AMD EPYC).", "Of these, the runs added for the analysis of the shells (methods run: r²SCAN) used 5.9 vCPU-minutes.", "Of these, the runs added for the analysis of the band edges (methods run: r²SCAN) used 3.7 vCPU-minutes.", "A calculation may also rest on runs that weren't added for it."]}}